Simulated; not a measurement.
{"formula": "InVO4", "space_group": "Cmcm", "property": "the gap and the moments in a hybrid functional", "method": {"name": "a hybrid functional, starting from the crystal as relaxed in r²SCAN", "program": "dft", "settings": {"hybrid": "PBE0"}, "run_in": "PBE0", "as_run": ["The DFT code calculated the crystal as relaxed in r²SCAN, with no atom moved, in PBE0, which has 25% exact exchange at every range, with the rest of exchange and correlation from PBE."], "in_general": "Bands and any moments are made self-consistent in the hybrid from the ground state's magnetic order, with atoms held and without spin–orbit coupling. The less a crystal screens, the more exact exchange it needs. In our tests against 125 nonmagnetic solids' measured gaps, HSE06 was mostly nearer where PBE0 gave under 5 eV, which averaged 0.5 too wide. PBE0 was nearer above. Beyond 6.5 eV both fell short. The DFT code gives the levels and the moments, and our own scripts find the band edges among them."}, "notes": ["The DFT code calculated the crystal as relaxed in r²SCAN, with no atom moved, in PBE0, which has 25% exact exchange at every range, with the rest of exchange and correlation from PBE."], "structure": {"cell": {"a": 5.745, "b": 8.523, "c": 6.645}, "sites": [["In", "4a", 0, 0, 0], ["V", "4c", 0, 0.3599, 0.25], ["O", "8f", 0, 0.248, 0.0458], ["O", "8g", 0.2431, 0.9752, 0.25]], "relaxed_in": "r²SCAN", "starting_structure": "a measured one from the Crystallography Open Database"}, "values": {"band_gap_by_PBE0_in_eV": 5.47}, "notes_on_the_results": {"notes": ["Band gap (PBE0): 5.47 eV, direct, at the zone-boundary point k = (0, 1, 0). r²SCAN's own gap is 3.60 eV, and direct. Here k is in the reciprocal axes of the conventional cell."]}, "run_times": {"this_calculation": ["PBE0 single point with band energies (12 atoms, 45 k-points, bands at 5 k-points): 31 s on 16 vCPUs (AMD EPYC)."]}}